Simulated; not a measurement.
{"formula": "LaO(NO3)", "space_group": "Pcca", "property": "spin–orbit splittings at the band edges", "method": {"name": "r²SCAN with spin–orbit coupling", "program": "our DFT code", "known_error": "In our tests on 11 semiconductors with no atom heavier than tellurium, r²SCAN's split-off energies were typically 5% under the measured ones (in Carrier and Wei, arXiv:cond-mat/0403409), while its gaps are usually too narrow, and its spin splittings have had only one test against measurement (Sakano et al., arXiv:1205.3005)."}, "notes": ["The bands, and so the gap, were made self-consistent with spin–orbit coupling, with no atom moved.", "The crystal has an inversion, which with time reversal keeps every level twofold, so no band's spins are split.", "Coordinates of k are in the reciprocal axes of the conventional cell.", "The remaining notes are on the crystal's structure and ground state.", "Only estimates put some other structures of this formula higher, so one may still be lower. They rest partly on a stored DFT result in VASP's r²SCAN+rVV10, shifted by a fit to the scale of our DFT code's r²SCAN+rVV10, and partly on a structure that a learned potential relaxed, and DFT didn't.", "The gap in r²SCAN+rVV10 is typically 20 to 30% too narrow, by our tests."], "values": {"r²SCAN_gap_without_the_coupling_eV": 3.35, "r²SCAN_gap_with_the_coupling_eV": 3.34, "valence_top_at": "near k = (0, 0.5, 0.17)", "conduction_bottom_at": "near k = (0.29, 0, 0)", "valence_spin_splitting_meV": 0, "valence_spin_splitting_coefficient_α_eV_Å": 0, "conduction_spin_splitting_meV": 0, "conduction_spin_splitting_coefficient_α_eV_Å": 0}, "structure": {"cell": {"a": 5.818, "b": 9.024, "c": 5.817}, "sites": [["La", "4c", 0, 0.1353, 0.25], ["N", "4c", 0, 0.6287, 0.25], ["O", "4c", 0, 0.4954, 0.25], ["O", "4d", 0.25, 0, 0.0107], ["O", "8f", 0.1303, 0.2965, 0.8835]], "relaxed_in": "r²SCAN+rVV10", "starting_structure": "a guess, made by putting other elements into another crystal's structure, and relaxing or resizing it with learned potentials"}, "ground_state": {"method": "r²SCAN+rVV10", "program": "our DFT code", "energy_above_hull_meV_per_atom": 0, "magnetic_order": "none"}, "notes_on_the_results": {"notes": ["Without the coupling, neither edge is a threefold level that lies clear of the other bands, so no split-off energy is given."]}, "run_times": {"this_property": ["Our DFT code, r²SCAN single point (24 atoms, 36 k-points): 9 s on 4 vCPUs (AMD EPYC).", "Our DFT code, r²SCAN single point (24 atoms, 150 k-points): 9 s on 16 vCPUs (AMD EPYC).", "Our DFT code, r²SCAN single point with band energies (24 atoms, 36 k-points, bands at 74 k-points): 11 s on 16 vCPUs (AMD EPYC).", "Our DFT code, r²SCAN single point with band energies (24 atoms, 36 k-points, bands at 18 k-points): 17 s on 4 vCPUs (AMD EPYC).", "Our DFT code, r²SCAN+SOC single point with band energies (24 atoms, 36 k-points, with a search for the band edges over many further k-points): 25 s on 16 vCPUs (AMD EPYC).", "Together these used 14 vCPU-minutes."]}}